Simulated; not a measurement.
{"step": "Hf(HBr)N* → HfN* + HBr*", "face": "HfN(100)", "about": "Part of a network of reactions for the thermal atomic layer deposition of HfN on itself. The slab was cut from the crystal at rev-vdW-DF2's lattice (a = 4.529 Å), and is 6.9 Å thick, with its lowest 50% of atoms held and Hf and N outermost. In rev-vdW-DF2 it had the lowest surface energy of 6 endings with the film's own formula, of 6 low-index faces that aren't polar, each in its smallest cell. In rev-vdW-DF2's tests of this slab with Cl, CO and an adatom, a finer k-mesh than the energies' moved an energy of adsorption by up to 0.02 eV (1.1%), a wider cell (where the site was the same) by 0.01 eV (0.6%), and more held layers by 0.07 eV (3.0%), where the percentages are of those energies' mean size. Its low work function can bring the program's warning of density in the vacuum, but 7.5 Å more vacuum moved the energies of NH₃, NH₂ and Br by at most 0.001 eV (0.1% of their binding). Vibrations are taken on a rigid slab, so by the reduced mass the stretch of a bond to one of its N, other than H's, can be a quarter or more too low.", "method": "Plane-wave PAW DFT in our DFT code. rev-vdW-DF2 made the structures and vibrations, from starts that learned potentials proposed, and r²SCAN+rVV10, optB88-vdW and RPBE are single points on those structures. optB88-vdW is close kin to rev-vdW-DF2, so their agreement shows little, and RPBE has no dispersion, so it binds large fragments too weakly. A star marks what is adsorbed. Each fragment is alone in its cell on a clean face, where a film that grows is crowded and rough. Energies are electronic, with no zero-point energy unless they say so. The slab is Hf40N40, with its lowest 40 atoms held, in a cell of 1.03 nm² by 27.5 Å, with a dipole correction. Its k-mesh is 2×2 shifted for structures and 3×3 for energies, which are extrapolated from a Gaussian smearing of 0.2 eV. Each energy had a search for lower electronic states. rev-vdW-DF2's also tested for a magnet, and the other methods have spin only where it found one. Wavenumbers are with the slab held still, so by the reduced mass the stretch of a bond to one of its atoms is too low, by up to about half where that atom is much the lighter. Reactants and products are each at their lowest found, and apart, from runs that aren't among those timed here. Atoms count as bonded within 1.22 times the sum of their covalent radii plus 0.1 Å, and hollows of different stacking aren't told apart.", "search": "The learned potential PET-MAD began 18 scans and 40 guesses with the bonds half made, and refined the lowest, which it also tried at 24 other places. Another learned potential climbed from 32 copies of the lowest tops. DFT tried 2 of the lowest paths, and a lower one may exist. Moves between sites and conformers are taken to be faster than the step. One calculator jumped between all these structures, which is the likely cause of any warning on its trajectory's energy.", "known_errors": ["Against 15 barriers of small molecules on Ru, Rh, Ir and NiAl, derived from measurements (three are those of functionals that match molecular beams, one of them RPBE), the mean absolute error was 0.41 eV (46% of the mean size) in rev-vdW-DF2, 0.50 (55%) in r²SCAN+rVV10, 0.35 (39%) in optB88-vdW and 0.16 (18%) in RPBE. On average rev-vdW-DF2 put the 7 from the gas 0.56 eV (77%) too low, the 5 splittings on the surface 0.29 eV (31%) too low and the 3 recombinations 0.28 eV (22%) too high. In rev-vdW-DF2, 29 differences between them of over 0.2 eV (0.87 on average) were 58% off, and 86% had the right sign. So rev-vdW-DF2 missed our pass mark (0.2 eV and 25%, with differences under 50% off and 85% right in sign). RPBE met it. Trends between faces are barely tested. No measured case had a halogen, a precursor or a large ligand, or was on Mo or a silicide.", "In all 26 whole reactions that were checked against tabulated enthalpies (of metal halides, carbonyls and RuO₄), all four methods put the way from the gaseous precursor to the film too far uphill, by a mean 1.6 to 1.9 eV a molecule (47% to 57% of the mean size). Their spread doesn't show this error, and how it's shared among the steps is unknown.", "A random 162 steps were searched again on PET-MAD alone, about three times as hard and from another seed. In rev-vdW-DF2 its top was over 0.1 eV lower (about 14% of a typical barrier) in 24, and that much higher in 11. Only 10 of the lower ones were converged saddles that lead to the products, and those were at most 0.5 eV lower.", "As a test of the program alone, VASP made r²SCAN+rVV10 single points on the same structures for 1099 steps of smaller fragments without spin. Its barriers differed from our DFT code's by a mean 0.004 eV (0.6% of their mean size), and by at most 0.03."], "outcome": "The top is a saddle that was converged on DFT's forces, with a negative curvature along its mode. DFT relaxations from its two sides gave the structures before and after it. Those could stop at 0.05 eV/Å, so either may be a shelf and no true minimum.", "top_above_the_reactants_eV": {"rev-vdW-DF2": 0.21, "r²SCAN+rVV10": 0.25, "optB88-vdW": 0.21, "RPBE": 0.18, "range": "0.07 eV, 33% of their mean size (0.04 eV without RPBE)"}, "rates": {"about": "By transition-state theory, at kT/h over the highest in free energy of the top and the two sides, with no tunnelling, diffusion or count of equivalent paths. Where two fragments meet, a constant is per site, and is to be multiplied by both coverages. The adsorbate's atoms vibrate harmonically on a rigid slab, with imaginary modes and those under 50 cm⁻¹ raised to that, which understates the entropy of what is loosely bound.", "°C": [200, 300, 400], "forward": {"rev-vdW-DF2_zero_point_change_to_the_top_eV": 0.04, "rev-vdW-DF2_prefactor_over_the_top_at_300_°C_per_s": "3.6e+12", "log10_rate_constant_per_s": {"rev-vdW-DF2": [9.9, 10.4, 10.7], "r²SCAN+rVV10": [9.4, 10.0, 10.4], "optB88-vdW": [9.9, 10.3, 10.7], "RPBE": [10.2, 10.6, 10.9], "range": [0.8, 0.6, 0.5], "range_without_RPBE": [0.5, 0.4, 0.3]}}}, "in_rev-vdW-DF2": {"apart": {"Hf(HBr)N*": "Hf to 4 Hf and 1 N; N to 1 Hf", "HfN*": "Hf to 4 Hf and 1 N; N to 1 Hf"}, "along_the_path": {"before": {"eV_against_the_top_on_the_structures_mesh": -0.15, "parting_Hf1–Br2_Å": 2.87, "bonded": "Hf to 4 Hf and 1 N; N to 1 Hf"}, "top": {"eV_against_the_top_on_the_structures_mesh": 0.0, "parting_Hf1–Br2_Å": 3.34, "bonded": "Hf to 4 Hf and 1 N; N to 1 Hf"}, "after": {"eV_against_the_top_on_the_structures_mesh": -3.06, "parting_Hf1–Br2_Å": 4.95, "bonded": "Hf to 4 Hf and 1 N; Br to 1 Hf; H to 1 Hf; N to 1 Hf"}}, "at_the_top": {"bonds_to_the_slab_Å": {"Hf1–N(s)": [2.12], "Hf1–Hf(s)": [2.99, 3.15, 3.21, 3.27], "N4–Hf(s)": [2.01]}, "own_bonds_Å": {"Hf1–Br2": 3.34, "Br2–H3": 1.46, "Hf1–N4": 1.88}, "bader_charge_e": -0.48, "bader_charges_e": {"Hf1": 1.0, "Br2": -0.15, "H3": 0.07, "N4": -1.4}, "work_function_eV": {"clean": 2.87, "with_it": 3.25}, "d_band_centre_of_the_bonded_atoms_when_clean_eV": 1.44, "largest_move_of_a_slab_atom_Å": 0.31, "wavenumbers_cm-1": "27i 19 45 54 99 154 193 300 368 590 747 2314", "structure_Å": "Hf1 0.00 0.00 2.11; Br2 -2.67 -0.48 4.07; H3 -3.44 0.26 5.06; N4 -0.81 -1.69 2.13; Hf(s) -2.00 1.11 -0.06; Hf(s) 1.12 2.13 -0.10; Hf(s) 2.17 -0.97 -0.05; Hf(s) -0.97 -2.04 0.16; N(s) 0.07 0.05 0.00"}}, "notes": ["HBr* has no energy, as it relaxed to Br* + H*.", "Past the top further bonds part, to give HfHN* + Br*, so the path doesn't end at the equation's products, and any backward rate follows only from detailed balance."], "doubts": ["Some of these results are doubtful; see the notes after them."], "notes_on_the_results": {"doubts": ["No minimum was found for HBr on this face, so the barrier leaves out the products. With HBr as a gas they lie 0.47 eV above the reactants in rev-vdW-DF2, and 0.26 eV above this top, so freeing it takes at least that much more."]}, "run_times": ["a search for a fragment's poses with the learned potential PET-MAD (84 atoms): 414 s on 16 vCPUs (AMD EPYC).", "a search for a step's saddles with the learned potential PET-MAD (84 atoms): 647 s on 16 vCPUs (AMD EPYC).", "rev-vdW-DF2 search for a saddle and its ends in our DFT code, with the learned potential PET-MAD choosing the steps, 2 runs (84 atoms): 1,312 to 2,523 s each on 16 vCPUs (AMD EPYC, Intel Xeon).", "rev-vdW-DF2 relaxation of a slab in our DFT code (80 atoms): 41 s on 16 vCPUs (AMD EPYC).", "rev-vdW-DF2 single point on a slab in our DFT code, with a search for lower electronic states, 3 runs (80 to 84 atoms): 36 to 1,335 s each on 16 vCPUs (AMD EPYC, Intel Xeon).", "r²SCAN+rVV10 single point on a slab in our DFT code, with a search for lower electronic states, 2 runs (80 to 84 atoms): 223 to 328 s each on 16 vCPUs (AMD EPYC, Intel Xeon).", "optB88-vdW single point on a slab in our DFT code, with a search for lower electronic states, 2 runs (80 to 84 atoms): 99 to 218 s each on 16 vCPUs (Intel Xeon).", "RPBE single point on a slab in our DFT code, with a search for lower electronic states, 2 runs (80 to 84 atoms): 81 to 116 s each on 16 vCPUs (AMD EPYC, Intel Xeon).", "searches for saddles and their ends with a learned potential, and not DFT (84 atoms): 35 s on one shared H100.", "rev-vdW-DF2 force constants of an adsorbate by finite differences in our DFT code (84 atoms): 464 s on 16 vCPUs (AMD EPYC)."]}